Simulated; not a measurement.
{"formula": "Ti2Nb2VB6", "space_group": "Cmmm", "property": "orbital make-up of the electronic states", "method": {"name": "r²SCAN, with Löwdin's projections of the states", "program": "our DFT code", "known_error": "In our tests on 61 crystals, our DFT code and VASP agreed within 0.05 eV on a centre and 1 point on a share nine times in ten, but another choice of orbitals often changes a share by 10 to 60% of itself, and typically moves a centre by 0.1 eV, or by 0.3 for an early metal's d and 0.7 for a metal's p."}, "notes": ["Our DFT code projects the states on free atoms' orbitals, made orthogonal by Löwdin's method, and our own script averages over energy, so counts and shares are approximate.", "A shell's centre is the mean energy of the middle 80% of its filled states, over all its element's atoms, and its marks are the means around their 10% and 90% points. Its count includes its share of the bonds, so a formally empty shell has one too.", "Energies are from the Fermi level, and states are counted down to −17 eV. A shell may have gaps between its marks, so its centre is a mean and needn't be a level. Weight in a distant band can pull a mark far out, and the centre too.", "Densities of states are of both spins, and are converged to about 5%, except beside narrow peaks and in dips. Those at the Fermi level are averaged over about 0.1 eV, so beside a steep edge they take in its tail.", "The rest of the states lies in shells that aren't named, such as most elements' outer s, or in no orbital, as between the atoms. Most metals' empty p shells aren't projected on, so their neighbours' counts and shares take in part of that weight."], "structure": {"cell": {"a": 3.066, "b": 22.421, "c": 3.229}, "sites": [["Ti", "4i", 0, 0.3889, 0], ["Nb", "4j", 0, 0.1921, 0.5], ["V", "2a", 0, 0, 0], ["B", "4i", 0, 0.2719, 0], ["B", "4j", 0, 0.0786, 0.5], ["B", "4j", 0, 0.4617, 0.5]], "relaxed_in": "r²SCAN", "starting_structure": "a calculated one from the Open Quantum Materials Database"}, "values": {"filled_shells": {"Ti 3d": {"electrons_per_atom": 2.9, "centre_eV": -2.12, "lower_mark_eV": -5.8, "upper_mark_eV": -0.5}, "Nb 4d": {"electrons_per_atom": 4.1, "centre_eV": -2.71, "lower_mark_eV": -6.8, "upper_mark_eV": -0.7}, "V 3d": {"electrons_per_atom": 3.8, "centre_eV": -2.61, "lower_mark_eV": -6.8, "upper_mark_eV": -0.6}, "B 2p": {"electrons_per_atom": 2.6, "centre_eV": -4.42, "lower_mark_eV": -8.9, "upper_mark_eV": -1.9}}, "states_at_the_fermi_level_per_eV_per_atom": 0.2, "mean_states_per_eV_per_atom_in_ranges_from_the_fermi_level": {"−1.5 to 0 eV": 0.45, "−0.3 to 0 eV": 0.26, "0 to 0.3 eV": 0.19, "0 to 1.5 eV": 0.37}, "shares_at_the_fermi_level_percent": {"Ti 3d": 32, "Nb 4d": 31, "V 3d": 25, "B 2p": 9, "the rest": 3}, "states_at_the_fermi_level_per_eV_per_atom_of_its_element": {"Ti 3d": 0.36, "Nb 4d": 0.35, "V 3d": 0.56, "B 2p": 0.035}}, "ground_state": {"method": "r²SCAN", "program": "our DFT code", "energy_above_hull_meV_per_atom": 82, "magnetic_order": "none"}, "notes_on_the_results": {"notes": ["Within 1.5 eV of the Fermi level the density of states, per eV and atom and averaged over about 0.1 eV, is highest (0.72) at −0.95 eV. It stays above half of that from −1.73 to −0.53 eV, which reaches beyond those 1.5 eV. Within 1.5 eV of the Fermi level it is lowest (0.19) at +0.15 eV."]}, "run_times": {"this_property": ["Our DFT code, r²SCAN single point with density of states (11 atoms, 1,584 k-points, 9,680-point k-mesh for the density of states): 27 s on 16 vCPUs (AMD EPYC)."]}}